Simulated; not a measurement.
{"formula": "SrFe2(SO3)4", "space_group": "P2/m", "property": "band gap and magnetic moments under pressure", "method": {"name": "r²SCAN+U (U = 2.5 eV on Fe), from cells of slightly less and more volume with the shape and atoms relaxed, at 0 K", "program": "dft", "known_error": "In our tests of r²SCAN on nine mostly stiff crystals without moments, the gap's dE/d ln V was on average 1.0 eV from the measured one and its dE/dP 7 meV per GPa, though a soft crystal's error per GPa can be many times that, and those tests say nothing of a magnet's slopes."}, "notes": ["The remaining notes are on the crystal's structure and ground state.", "In our tests on oxides, the gap in r²SCAN with a U missed measured ones by 0.5 eV on average, and was about as often too wide as too narrow.", "r²SCAN+U can choose the wrong magnetic order, or give one to a crystal that really has none."], "caution": "Some of these results are doubtful; see the notes after them.", "structure": {"cell": {"a": 7.029, "b": 5.217, "c": 7.137, "beta": 91.8}, "sites": [["Sr", "1a", 0, 0, 0], ["Fe", "1c", 0, 0, 0.5], ["Fe", "1e", 0.5, 0.5, 0], ["S", "2m", 0.3942, 0, 0.7779], ["S", "2n", 0.2012, 0.5, 0.3702], ["O", "2m", 0.2664, 0, 0.6024], ["O", "2n", 0.3671, 0.5, 0.2411], ["O", "4o", 0.077, 0.2665, 0.3049], ["O", "4o", 0.3193, 0.2274, 0.8967]], "relaxed_in": "r²SCAN+U (U = 2.5 eV on Fe)", "starting_structure": "a calculated one from the Open Quantum Materials Database"}, "values": {"gap_slope_with_pressure_meV_per_GPa": 5.7, "gap_slope_with_log_volume_eV": -0.29, "least_direct_gap_slope_with_log_volume_eV": -0.5, "log_moment_slope_with_log_volume": 0.0, "hydrostatic_bulk_modulus_GPa": 51.8}, "ground_state": {"method": "r²SCAN+U", "program": "dft", "energy_above_hull_meV_per_atom": 158, "band_gap_eV": 1.97, "magnetic_order": "antiferromagnetic"}, "notes_on_the_results": {"notes": ["With 2% less and more volume (steps of 0.02 in ln V), and the shape and atoms relaxed, in the same magnetic order, the pressure changes by +1.08 and −0.99 GPa, which is a bulk modulus of 51.8 GPa. Each 1% of volume changes a by 0.47%, b by 0.12% and c by 0.40%, and the angles too.", "The r²SCAN+U gap changes by +4 meV when squeezed and by −8 meV when stretched, so dE/d ln V is −0.29 eV and dE/dP is 5.7 meV per GPa. The two sides differ, so that slope is rough.", "The least direct gap changes by +8 meV when squeezed and by −12 meV when stretched, so its dE/d ln V is −0.50 eV and its dE/dP is 9.6 meV per GPa.", "The integral of the spin density's size, which is 0.52 μB per atom, changes by −0.01% when squeezed and by +0.01% when stretched, so d ln m/d ln V is 0.00.", "A slope of under 1 eV in the volume is within the method's error, so even its sign is unsure."]}, "run_times": {"this_property": ["r²SCAN+U relaxation in a fixed cell, 9 runs (38 atoms, 80 k-points, spin-polarised): from 69 s (4 steps) to 5.1 min (7 steps) on 16 vCPUs (Intel Xeon), summing to 22 min.", "r²SCAN+U single point with band energies, 3 runs (38 atoms, 80 k-points, spin-polarised): from 49 s (bands at 44 k-points) to 2.2 min (bands at 56 k-points) on 16 vCPUs, summing to 4.0 min.", "Together these used 6.9 vCPU-hours."]}}